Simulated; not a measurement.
{"formula": "C14H15N3", "space_group": "Cc", "property": "spin–orbit splittings at the band edges", "method": {"name": "r²SCAN with spin–orbit coupling", "program": "dft", "known_error": "In our tests on 11 semiconductors with no atom heavier than tellurium, r²SCAN's split-off energies were typically 5% under the measured ones (in Carrier and Wei, arXiv:cond-mat/0403409), while its gaps are usually too narrow, and its spin splittings have had only one test against measurement (Sakano et al., arXiv:1205.3005)."}, "notes": ["The bands, and so the gap, were made self-consistent with spin–orbit coupling, with no atom moved.", "Coordinates of k are in the reciprocal axes of the conventional cell.", "The remaining notes are on the crystal's structure and ground state.", "In a crystal of molecules, the gap in r²SCAN+rVV10 was typically 35 to 45% narrower than by G₀W₀ in our tests."], "structure": {"cell": {"a": 10.809, "b": 12.367, "c": 9.298, "beta": 114.61}, "sites": [["C", "4a", 0, 0.0249, 0], ["C", "4a", 0, 0.2653, 0.0365], ["C", "4a", 0.0344, 0.373, 0.073], ["C", "4a", 0.0515, 0.185, 0.1536], ["C", "4a", 0.1235, 0.4034, 0.2254], ["C", "4a", 0.1404, 0.2167, 0.3069], ["C", "4a", 0.1768, 0.3245, 0.3413], ["C", "4a", 0.1951, 0.0919, 0.9493], ["C", "4a", 0.2299, 0.1271, 0.8275], ["C", "4a", 0.2932, 0.0955, 0.1056], ["C", "4a", 0.3245, 0.4074, 0.0218], ["C", "4a", 0.361, 0.1622, 0.8609], ["C", "4a", 0.4228, 0.134, 0.1377], ["C", "4a", 0.4581, 0.1664, 0.0167], ["H", "4a", 0.0602, 0.3055, 0.5434], ["H", "4a", 0.0297, 0.007, 0.7975], ["H", "4a", -0.009, 0.4347, -0.0174], ["H", "4a", 0.1508, 0.4876, 0.2526], ["H", "4a", 0.1532, 0.1251, 0.7065], ["H", "4a", 0.1833, 0.1553, 0.3979], ["H", "4a", 0.2478, 0.3467, 0.4601], ["H", "4a", 0.2693, 0.0664, 0.2007], ["H", "4a", 0.2721, 0.4793, 0.0354], ["H", "4a", 0.2503, 0.3504, 0.9432], ["H", "4a", 0.3876, 0.1857, 0.7647], ["H", "4a", 0.3748, 0.3687, 0.1376], ["H", "4a", 0.4336, 0.3837, 0.88], ["H", "4a", 0.4309, 0.2578, 0.4176], ["H", "4a", 0.498, 0.1368, 0.2592], ["N", "4a", 0.0096, 0.0776, 0.1261], ["N", "4a", 0.0647, 0.0484, 0.9043], ["N", "4a", 0.4185, 0.4366, 0.9539]], "relaxed_in": "r²SCAN+rVV10", "starting_structure": "a measured one from the Crystallography Open Database"}, "values": {"r²SCAN_gap_without_the_coupling_eV": 3.62, "r²SCAN_gap_with_the_coupling_eV": 3.62, "valence_top_at": "zone-boundary point k = (0, 1, 0)", "conduction_bottom_at": "zone-boundary point k = (0.5, 0.5, −0.5)", "valence_spin_splitting_meV": 0, "valence_spin_splitting_coefficient_α_eV_Å": "under 0.05", "conduction_spin_splitting_meV": 0, "conduction_spin_splitting_coefficient_α_eV_Å": "under 0.05"}, "ground_state": {"method": "r²SCAN+rVV10", "program": "dft", "energy_above_hull_meV_per_atom": 158, "magnetic_order": "none"}, "notes_on_the_results": {"notes": ["Without the coupling, neither edge is a threefold level that lies clear of the other bands, so no split-off energy is given.", "Spins at the valence edge: the band's two branches lie within 1 meV of each other. Near the zone-boundary point k = (0, 1, 0) they have no splitting that is linear in k, or one with a coefficient under 0.05 eV Å.", "Spins at the conduction edge: the band's two branches lie within 1 meV of each other. Near the zone-boundary point k = (0.5, 0.5, −0.5) they have no splitting that is linear in k, or one with a coefficient under 0.05 eV Å.", "The remaining notes are on the crystal's structure and ground state.", "Its volume ends 8% smaller than in the measured structure from which it began. The calculation leaves out thermal and zero-point expansion."]}, "run_times": {"this_property": ["r²SCAN single point, 2 runs (64 atoms): 11 s (3×3×3 k-mesh) and 26 s (84 k-points) on 16 vCPUs (AMD EPYC).", "r²SCAN single point with band energies, 2 runs (64 atoms, 3×3×3 k-mesh): 29 s (bands at 52 k-points) and 34 s (bands at 61 k-points) on 16 vCPUs (AMD EPYC).", "r²SCAN+SOC single point with band energies (64 atoms, 3×3×3 k-mesh, with a search for the band edges over many further k-points): 2.3 min on 16 vCPUs (AMD EPYC).", "Together these used 64 vCPU-minutes."]}}